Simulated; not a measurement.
{"formula": "SrAg2InGa", "space_group": "Imm2", "property": "orbital make-up of the electronic states", "method": {"name": "r²SCAN, with Löwdin's projections of the states", "program": "our DFT code", "known_error": "In our tests on 61 crystals, our DFT code and VASP agreed within 0.05 eV on a centre and 1 point on a share nine times in ten, but another choice of orbitals often changes a share by 10 to 60% of itself, and typically moves a centre by 0.1 eV, or by 0.3 for an early metal's d and 0.7 for a metal's p."}, "notes": ["Our DFT code projects the states on free atoms' orbitals, made orthogonal by Löwdin's method, and our own script averages over energy, so counts and shares are approximate.", "A shell's centre is the mean energy of the middle 80% of its filled states, over all its element's atoms, and its marks are the means around their 10% and 90% points. Its count includes its share of the bonds, so a formally empty shell has one too.", "Energies are from the Fermi level, and states are counted down to −12 eV, or −17 for In 5s, In 5p, Ga 4s and Ga 4p. A shell may have gaps between its marks, so its centre is a mean and needn't be a level. Weight in a distant band can pull a mark far out, and the centre too.", "Densities of states are of both spins, and are converged to about 5%, except beside narrow peaks and in dips. Those at the Fermi level are averaged over about 0.1 eV, so beside a steep edge they take in its tail.", "The rest of the states lies in shells that aren't named, such as most elements' outer s, or in no orbital, as between the atoms. Most metals' empty p shells aren't projected on, so their neighbours' counts and shares take in part of that weight.", "The empty d shell of Sr is projected on for the shares, and not for the counts.", "The d shell of Sr is wide enough to take in part of the neighbours' states, so its weight at the Fermi level can be too high.", "These states are calculated without spin–orbit coupling, which would split In 5p."], "values": {"filled_shells": {"Ag 4d": {"electrons_per_atom": 9.8, "centre_eV": -5.06, "lower_mark_eV": -5.7, "upper_mark_eV": -4.1}, "In 5s": {"electrons_per_atom": 1.3, "centre_eV": -5.65, "lower_mark_eV": -8.4, "upper_mark_eV": -1.7}, "In 5p": {"electrons_per_atom": 2.6, "centre_eV": -2.59, "lower_mark_eV": -6.4, "upper_mark_eV": -0.4}, "Ga 4s": {"electrons_per_atom": 1.3, "centre_eV": -6.41, "lower_mark_eV": -8.4, "upper_mark_eV": -1.9}, "Ga 4p": {"electrons_per_atom": 2.7, "centre_eV": -2.44, "lower_mark_eV": -5.9, "upper_mark_eV": -0.4}}, "states_at_the_fermi_level_per_eV_per_atom": 0.4, "mean_states_per_eV_per_atom_in_ranges_from_the_fermi_level": {"−1.5 to 0 eV": 0.42, "−0.3 to 0 eV": 0.36, "0 to 0.3 eV": 0.47, "0 to 1.5 eV": 0.37}, "shares_at_the_fermi_level_percent": {"Ga 4p": 30, "Sr 4d": 25, "In 5p": 20, "Ag 4d": 5, "In 5s": 3, "Ga 4s": 2, "the rest": 15}, "states_at_the_fermi_level_per_eV_per_atom_of_its_element": {"Sr 4d": 0.51, "Ag 4d": 0.055, "In 5s": 0.055, "In 5p": 0.4, "Ga 4s": 0.045, "Ga 4p": 0.6}}, "structure": {"cell": {"a": 4.51, "b": 4.599, "c": 11.389}, "sites": [["Sr", "2a", 0, 0, 0], ["Ag", "2a", 0, 0, 0.3888], ["Ag", "2b", 0, 0.5, 0.7323], ["In", "2b", 0, 0.5, 0.2498], ["Ga", "2a", 0, 0, 0.6139]], "relaxed_in": "r²SCAN", "starting_structure": "a calculated one from the Alexandria database"}, "ground_state": {"method": "r²SCAN", "program": "our DFT code", "energy_above_hull_meV_per_atom": 27, "magnetic_order": "none"}, "notes_on_the_results": {"notes": ["Within 1.5 eV of the Fermi level the density of states, per eV and atom and averaged over about 0.1 eV, is highest (0.51) at −1.40 eV. Within 1.5 eV of the Fermi level it is lowest (0.28) at the upper end of that range."]}, "run_times": {"this_property": ["Our DFT code, r²SCAN single point with density of states, 2 runs (5 atoms, 9×9×9 k-mesh, 16×16×16 k-mesh for the density of states): 38 s each on 16 vCPUs (AMD EPYC).", "Of these, the runs added for the analysis of the shells (methods run: r²SCAN) used 10 vCPU-minutes.", "Of these, the runs added for the analysis of the Fermi level (methods run: r²SCAN) used 10 vCPU-minutes.", "A calculation may also rest on runs that weren't added for it."]}}